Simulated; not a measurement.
{"formula": "SrPt4In6", "space_group": "I-42m", "property": "Bader charges", "method": {"name": "r²SCAN, with Bader's analysis of the density", "program": "our DFT code", "known_error": "In our tests on over 100 crystals, our DFT code's and VASP's mean charges of an element differed by 0.01 e in the median, and by about 0.3 e at most, in perchlorates, where our DFT code's match a calculation with all the electrons."}, "notes": ["Sites are numbered by element in the order of the structure's list, and are given only where an element's atoms differ by 0.05 e or more.", "A Bader charge is not an oxidation state: in a salt it's usually smaller, and in an alloy it also counts how the atoms share the space.", "Our own script averages the atoms' charges, and gives any maximum of the density on a bond between two like atoms of a non-metal or metalloid to those atoms.", "Electrons between the atoms, as in an electride, count as an atom's unless the density has a maximum there.", "The values leave out spin–orbit coupling."], "values": {"mean_charges_e": {"Sr": 1.4, "Pt": -1.19, "In": 0.56}, "charges_of_unlike_sites_e": {"In1": 0.62, "In2": 0.52}, "mean_basin_volumes_Å3": {"Sr": 19.2, "Pt": 24.7, "In": 21.7}}, "structure": {"cell": {"a": 7.05, "c": 9.985}, "sites": [["Sr", "2a", 0, 0, 0], ["Pt", "8i", 0.1761, 0.1761, 0.4229], ["In", "4c", 0, 0.5, 0], ["In", "8i", 0.1739, 0.1739, 0.7045]], "relaxed_in": "r²SCAN", "starting_structure": "a calculated one from the Alexandria database"}, "ground_state": {"method": "r²SCAN", "program": "our DFT code", "energy_above_hull_meV_per_atom": 15, "magnetic_order": "none"}, "run_times": {"this_property": ["Our DFT code, r²SCAN single point with Bader charges (11 atoms, 7×7×7 k-mesh): 40 s on 4 vCPUs (AMD EPYC)."]}}